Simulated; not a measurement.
{"formula": "Y2CrPt4Ge3", "space_group": "P-4m2", "property": "orbital make-up of the electronic states", "method": {"name": "r²SCAN, with Löwdin's projections of the states", "program": "our DFT code", "known_error": "In our tests on 61 crystals, our DFT code and VASP agreed within 0.05 eV on a centre and 1 point on a share nine times in ten, but another choice of orbitals often changes a share by 10 to 60% of itself, and typically moves a centre by 0.1 eV, or by 0.3 for an early metal's d and 0.7 for a metal's p."}, "notes": ["Our DFT code projects the states on free atoms' orbitals, made orthogonal by Löwdin's method, and our own script averages over energy, so counts and shares are approximate.", "A shell's centre is the mean energy of the middle 80% of its filled states, over all its element's atoms, and its marks are the means around their 10% and 90% points. Its count includes its share of the bonds, so a formally empty shell has one too.", "Energies are from the Fermi level, and states are counted down to −12 eV, or −17 for Y 4d, Cr 3d, Ge 4s and Ge 4p. A shell may have gaps between its marks, so its centre is a mean and needn't be a level. Weight in a distant band can pull a mark far out, and the centre too.", "Densities of states are of both spins, and are converged to about 5%, except beside narrow peaks and in dips. Those at the Fermi level are averaged over about 0.1 eV, so beside a steep edge they take in its tail.", "The rest of the states lies in shells that aren't named, such as most elements' outer s, or in no orbital, as between the atoms. Most metals' empty p shells aren't projected on, so their neighbours' counts and shares take in part of that weight.", "The d shell of Y is wide enough to take in part of the neighbours' states, so its weight in the filled states and at the Fermi level can be too high.", "These states are calculated without spin–orbit coupling, which would split Pt 5d.", "The remaining notes are on the crystal's structure and ground state.", "r²SCAN puts the magnetic metals Cr, Fe and Co too low in energy beside many of their compounds, so one that has been made can seem unstable, most of all where that element is among its competing phases.", "r²SCAN can give a metal moments that are too large, or that the real one lacks, and can choose the wrong order."], "values": {"filled_shells": {"Y 4d": {"electrons_per_atom": 2.0, "centre_eV": -2.78, "lower_mark_eV": -7.7, "upper_mark_eV": -0.3}, "Cr 3d": {"electrons_per_atom": 4.9, "centre_eV": -1.94, "lower_mark_eV": -4.7, "upper_mark_eV": -0.6}, "Pt 5d": {"electrons_per_atom": 9.0, "centre_eV": -4.1, "lower_mark_eV": -5.8, "upper_mark_eV": -2.1}, "Ge 4s": {"electrons_per_atom": 1.4, "centre_eV": -9.62, "lower_mark_eV": -11.1, "upper_mark_eV": -3.0}, "Ge 4p": {"electrons_per_atom": 3.0, "centre_eV": -4.09, "lower_mark_eV": -6.6, "upper_mark_eV": -0.7}}, "states_at_the_fermi_level_per_eV_per_atom": 0.61, "mean_states_per_eV_per_atom_in_ranges_from_the_fermi_level": {"−1.5 to 0 eV": 0.61, "−0.3 to 0 eV": 0.64, "0 to 0.3 eV": 0.56, "0 to 1.5 eV": 0.45}, "shares_at_the_fermi_level_percent": {"Y 4d": 27, "Pt 5d": 26, "Ge 4p": 19, "Cr 3d": 11, "Ge 4s": 2, "the rest": 14}, "states_at_the_fermi_level_per_eV_per_atom_of_its_element": {"Y 4d": 0.83, "Cr 3d": 0.69, "Pt 5d": 0.39, "Ge 4s": 0.039, "Ge 4p": 0.39}}, "structure": {"cell": {"a": 4.181, "c": 10.494}, "sites": [["Y", "2g", 0, 0.5, 0.2536], ["Cr", "1a", 0, 0, 0], ["Pt", "1c", 0.5, 0.5, 0.5], ["Pt", "1d", 0, 0, 0.5], ["Pt", "2g", 0, 0.5, 0.8629], ["Ge", "1b", 0.5, 0.5, 0], ["Ge", "2g", 0, 0.5, 0.635]], "relaxed_in": "r²SCAN", "starting_structure": "a calculated one from the Alexandria database"}, "ground_state": {"method": "r²SCAN", "program": "our DFT code", "energy_above_hull_meV_per_atom": 57, "magnetic_order": "antiferromagnetic"}, "notes_on_the_results": {"notes": ["Within 1.5 eV of the Fermi level the density of states, per eV and atom and averaged over about 0.1 eV, is highest (0.83) at −0.90 eV. It stays above half of that from −1.28 to −0.53 eV. Within 1.5 eV of the Fermi level it is lowest (0.33) at +1.00 eV."]}, "run_times": {"this_property": ["Our DFT code, r²SCAN single point with density of states (20 atoms, 6×6×6 k-mesh, 12×12×12 k-mesh for the density of states, spin-polarised): 3.3 min on 16 vCPUs (AMD EPYC)."]}}